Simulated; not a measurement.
{"formula": "HfRhPdCu", "space_group": "Pmmm", "property": "Bader charges", "method": {"name": "r²SCAN, with Bader's analysis of the density", "program": "our DFT code", "known_error": "In our tests on over 100 crystals, our DFT code's and VASP's mean charges of an element differed by 0.01 e in the median, and by about 0.3 e at most, in perchlorates, where our DFT code's match a calculation with all the electrons."}, "notes": ["A Bader charge is not an oxidation state: in a salt it's usually smaller, and in an alloy it also counts how the atoms share the space.", "Our own script averages the atoms' charges, and gives any maximum of the density on a bond between two like atoms of a non-metal or metalloid to those atoms.", "Electrons between the atoms, as in an electride, count as an atom's unless the density has a maximum there.", "The values leave out spin–orbit coupling."], "values": {"mean_charges_e": {"Hf": 1.76, "Rh": -0.88, "Pd": -0.76, "Cu": -0.11}, "mean_basin_volumes_Å3": {"Hf": 12.2, "Rh": 17.6, "Pd": 17.2, "Cu": 12.5}}, "structure": {"cell": {"a": 3.649, "b": 3.918, "c": 4.156}, "sites": [["Hf", "1a", 0, 0, 0], ["Rh", "1f", 0.5, 0.5, 0], ["Pd", "1d", 0.5, 0, 0.5], ["Cu", "1g", 0, 0.5, 0.5]], "relaxed_in": "r²SCAN", "starting_structure": "a calculated one from the Alexandria database"}, "ground_state": {"method": "r²SCAN", "program": "our DFT code", "energy_above_hull_meV_per_atom": 0, "magnetic_order": "none"}, "run_times": {"this_property": ["Our DFT code, r²SCAN single point with Bader charges (4 atoms, 3,432 k-points): 46 s on 4 vCPUs (AMD EPYC)."]}}